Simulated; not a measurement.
{"material": "amorphous SiO₂/largely crystalline HfO₂ with an oxide layer of 75% Gd and 25% B", "family": "dipole layers between amorphous silica and largely crystalline hafnia", "design": {"dopant": "B", "codopant": "Gd", "share": 75}, "added_cations_1e14_per_cm2": {"B": 1.81, "Gd": 5.44}, "method": "Learned potentials made this structure. NEP89 quenched the two films, and PET-MAD relaxed them, and then, with every mass set to 25 u, melted the middle of the stack at 5000 K, held it at 3200 K for 4.5 ps, cooled it to 1400 K in 9 ps and then to 100 K, and relaxed it. r²SCAN in VASP at 420 eV (PAW, Γ point, dipole correction) then relaxed it for up to 12 steps, towards 0.12 eV/Å. Atoms tagged 0 stayed where the potentials put them, and those tagged 2 moved as one body. A threshold shift is the vacuum step of a blank, which is the same stack with a layer of HfO₂, less this stack's. The learned potential is poor for open 4f shells, so it melted Y in place of Gd, and only the DFT relaxation tells the two apart. There Gd is trivalent, with its 4f electrons held in the core, so their levels are left out of the gap. Our DFT code has no PAW file of Eu, Gd or Yb with 4f in the core, so VASP calculated these cells. The undoped ones are our DFT code's.", "check_against_measurements": "This method missed its check: for six elements, differences between mean shifts were 0.32 V off, where 0.25 was allowed and predicting no change gives 0.44. That supports a large change's direction, and not its size. The other quantities are unchecked. No measured shift was compared for B. Measured with Gd alone, in other stacks: about −0.35 V from a cap of unknown dose, though +0.11 V without the gate's silicon overlayer (Caraveo-Frescas et al., Applied Physics Letters, 2012).", "limits": "There is no silicon channel, gate metal or fixed charge, and the layer was put at the interface by hand. The potentials have no explicit long-range electrostatics. PET-MAD's energies favour large dipoles more than r²SCAN's do, so it probably exaggerates differences between layers. The slab's free faces can set its gap. The melt's height is fixed by an assumed volume for each oxide, which the added thickness mostly repeats.", "note": "This is one small glass. Its step scatters from glass to glass by 0.6 to 1.2 V, depending on the layer, so only the mean of many is a prediction. A state's shares are of its weight inside VASP's PAW spheres, and another division would give other shares.", "zero_of_the_shifts": "The blank only adds HfO₂ to HfO₂, which should shift nothing, yet its vacuum step lies 0.26 ± 0.05 V from that of the stack with no layer, for an unknown cause. So the zero of these shifts is unsure by about that much, and those from the blank were mostly more negative than the measured ones.", "threshold_shift_of_all_cells_V": {"mean": -0.361, "standard_error": 0.087, "cells": 128, "mean_from_the_stack_with_no_layer": -0.096}, "r2SCAN": {"vacuum_step_hafnia_less_silica_eV": 0.703, "slab_gap_eV": 1.04, "highest_filled_state_shares": {"Si": 0.0, "O": 0.93, "Hf": 0.07, "Gd": 0.0, "B": 0.0}, "lowest_empty_state_shares": {"Si": 0.55, "O": 0.45, "Hf": 0.0, "Gd": 0.0, "B": 0.0}, "threshold_shift_V": -2.795, "largest_force_left_eV_per_angstrom": 0.076, "dopants": {"B": {"effective_coordination_number": 2.98, "oxygen_bond_angstrom": 1.377, "share_of_its_oxygens_on_Si": 0.0, "share_of_its_oxygens_on_Hf": 0.83}, "Gd": {"effective_coordination_number": 5.33, "oxygen_bond_angstrom": 2.284, "share_of_its_oxygens_on_Si": 0.38, "share_of_its_oxygens_on_Hf": 0.65}}, "Si_O_Si_bridges": 42, "oxygens_on_one_Si": 11, "O_O_bonds": 0}, "structure_from_the_learned_potentials": {"cell_angstrom": [10.5, 10.5, 29.0], "elements": "Si O Si Si Si O O O O Si O O Si O O O O O Si O O Si O O Si Si O Si O Si O O O O Si O O Si O Si O O O Si Si O Si Si Si O Si O O O Si O O O O O O O O Si O O O O O Si O O O Hf Hf Hf Hf Hf Hf O Hf O Hf O O O O O Hf Hf O O O O Hf O O O Hf O O O O O Hf O O O O Hf Hf Hf Hf O O O O O O O O Hf O Hf O O O Hf O O O O Hf O O O O Hf O Hf O O Hf O Gd O Gd O Gd O O B O Gd O Gd Gd O O O O O O B", "tags": "11110110001110111110001100100110001001000111100100111100011001000011011112122121111121212221122221111212121121221211221111211221112211222222122211111111111111111111", "positions_angstrom": [[8.186, 8.28, 14.606], [8.716, 1.14, 14.483], [3.746, 9.036, 11.636], [2.265, 7.246, 9.587], [8.864, 7.868, 6.441], [2.315, 2.807, 12.535], [1.274, 6.113, 10.229], [5.533, 2.681, 6.778], [7.373, 4.471, 6.138], [2.384, 2.802, 8.994], [0.417, 9.211, 12.531], [7.887, 0.667, 12.088], [6.691, 5.787, 10.825], [10.433, 10.126, 8.669], [2.591, 8.288, 10.752], [8.694, 1.438, 9.762], [7.422, 9.673, 9.899], [3.459, 1.831, 9.755], [8.001, 8.203, 9.551], [9.747, 3.645, 5.489], [7.304, 3.575, 8.582], [9.928, 2.061, 5.87], [4.767, 8.03, 12.377], [8.458, 8.423, 12.974], [4.35, 5.27, 8.898], [6.373, 3.944, 7.289], [9.346, 8.09, 10.491], [0.784, 9.171, 7.657], [3.167, 4.187, 8.779], [1.041, 5.742, 11.817], [9.335, 8.813, 15.52], [6.188, 0.344, 5.76], [8.029, 0.079, 7.605], [1.421, 7.861, 8.342], [0.953, 2.832, 11.741], [2.064, 2.247, 7.53], [4.922, 0.519, 8.112], [7.466, 0.659, 10.557], [10.311, 8.581, 6.52], [8.949, 4.845, 6.271], [3.718, 6.763, 8.978], [10.295, 6.649, 12.468], [7.736, 6.682, 14.711], [8.563, 4.368, 9.066], [4.698, 0.815, 9.69], [1.906, 10.106, 6.974], [2.13, 1.106, 6.397], [8.813, 1.709, 12.964], [5.07, 1.144, 6.612], [5.334, 5.141, 7.63], [1.674, 9.454, 13.586], [2.93, 9.979, 12.673], [6.091, 1.45, 10.258], [8.244, 5.081, 10.416], [7.746, 10.481, 5.999], [3.649, 1.097, 5.814], [9.071, 6.394, 5.766], [5.378, 5.05, 10.193], [6.781, 5.853, 12.401], [9.815, 1.931, 7.498], [0.899, 1.515, 5.399], [1.358, 0.087, 14.72], [9.45, 4.824, 7.828], [9.256, 0.728, 8.437], [8.181, 7.773, 7.926], [7.981, 8.925, 5.559], [0.215, 4.317, 11.978], [4.493, 9.981, 10.548], [8.751, 1.072, 5.282], [9.774, 8.17, 12.089], [6.848, 7.178, 10.024], [1.126, 2.832, 10.046], [3.352, 1.088, 18.25], [6.913, 9.212, 23.289], [6.928, 7.535, 19.486], [8.663, 6.628, 22.19], [5.16, 1.376, 22.187], [3.607, 5.664, 19.397], [5.16, 6.625, 22.191], [10.267, 7.71, 18.752], [5.594, 9.154, 16.704], [5.609, 9.268, 19.154], [10.402, 1.948, 18.847], [10.089, 10.492, 18.204], [1.659, 0.007, 23.658], [10.438, 3.94, 18.717], [10.416, 5.219, 21.711], [1.731, 6.271, 20.115], [10.412, 9.215, 23.29], [1.66, 6.626, 22.194], [10.408, 10.468, 21.706], [2.769, 3.899, 18.528], [2.823, 3.02, 15.662], [3.409, 10.464, 21.703], [10.412, 3.962, 23.292], [6.912, 2.489, 21.9], [1.659, 2.813, 23.715], [7.068, 0.12, 17.422], [2.724, 7.301, 16.061], [0.765, 6.029, 17.59], [8.254, 9.097, 19.799], [8.662, 8.063, 23.717], [2.143, 8.124, 14.332], [5.16, 0.005, 23.66], [7.138, 0.238, 19.448], [10.412, 7.745, 21.9], [0.969, 1.952, 17.076], [5.276, 4.523, 19.068], [8.659, 0.005, 23.664], [4.481, 2.741, 18.68], [8.662, 1.377, 22.189], [3.412, 9.212, 23.288], [0.054, 9.503, 19.801], [1.661, 8.066, 23.718], [1.177, 8.301, 16.907], [1.248, 1.176, 20.053], [6.913, 10.462, 21.704], [3.41, 7.738, 21.902], [5.334, 1.325, 19.964], [5.117, 6.86, 20.127], [1.948, 9.038, 19.734], [5.733, 7.105, 13.869], [10.411, 2.496, 21.897], [1.45, 4.011, 16.808], [4.648, 7.727, 15.466], [6.912, 7.739, 21.9], [8.658, 5.254, 23.661], [3.617, 9.969, 19.332], [8.686, 1.432, 20.008], [8.526, 6.352, 20.058], [5.161, 2.813, 23.714], [3.407, 5.212, 21.708], [10.395, 5.72, 19.546], [10.066, 4.022, 15.698], [6.909, 5.213, 21.706], [3.41, 2.49, 21.9], [5.159, 5.254, 23.664], [3.41, 3.961, 23.291], [8.663, 2.813, 23.717], [1.658, 1.378, 22.186], [6.639, 7.268, 17.556], [5.162, 8.064, 23.714], [6.911, 3.96, 23.289], [1.661, 5.256, 23.67], [6.826, 1.68, 15.866], [7.715, 4.004, 15.761], [5.8, 5.258, 16.784], [5.122, 5.315, 14.607], [8.781, 4.944, 13.807], [2.415, 5.761, 12.565], [8.831, 2.312, 16.994], [8.913, 3.453, 16.222], [6.698, 8.896, 14.813], [2.958, 0.909, 16.093], [5.429, 2.939, 16.992], [3.225, 4.302, 13.918], [10.06, 0.27, 16.024], [5.048, 0.352, 15.702], [3.826, 6.27, 17.544], [8.134, 3.16, 12.952], [10.31, 1.785, 12.27], [2.132, 5.468, 15.463], [3.671, 9.175, 17.385], [0.562, 7.405, 17.672]]}, "structure_after_r2SCAN": {"cell_angstrom": [10.5, 10.5, 29.0], "elements": "Si O Si Si Si O O O O Si O O Si O O O O O Si O O Si O O Si Si O Si O Si O O O O Si O O Si O Si O O O Si Si O Si Si Si O Si O O O Si O O O O O O O O Si O O O O O Si O O O Hf Hf Hf Hf Hf Hf O Hf O Hf O O O O O Hf Hf O O O O Hf O O O Hf O O O O O Hf O O O O Hf Hf Hf Hf O O O O O O O O Hf O Hf O O O Hf O O O O Hf O O O O Hf O Hf O O Hf O Gd O Gd O Gd O O B O Gd O Gd Gd O O O O O O B", "tags": "11110110001110111110001100100110001001000111100100111100011001000011011112122121111121212221122221111212121121221211221111211221112211222222122211111111111111111111", "positions_angstrom": [[8.109, 8.248, 14.545], [8.651, 1.213, 14.382], [3.703, 9.007, 11.582], [2.248, 7.213, 9.568], [8.864, 7.868, 6.441], [2.27, 2.739, 12.426], [1.235, 6.063, 10.128], [5.533, 2.681, 6.778], [7.373, 4.471, 6.138], [2.384, 2.802, 8.994], [0.335, 9.277, 12.36], [7.847, 0.6, 12.052], [6.649, 5.785, 10.809], [10.433, 10.126, 8.669], [2.528, 8.248, 10.742], [8.651, 1.411, 9.749], [7.34, 9.65, 9.857], [3.439, 1.826, 9.753], [7.936, 8.187, 9.525], [9.747, 3.645, 5.489], [7.304, 3.575, 8.582], [9.928, 2.061, 5.87], [4.755, 8.005, 12.259], [8.422, 8.34, 12.911], [4.35, 5.27, 8.898], [6.373, 3.944, 7.289], [9.287, 8.07, 10.429], [0.784, 9.171, 7.657], [3.167, 4.187, 8.779], [1.031, 5.725, 11.73], [9.255, 8.79, 15.446], [6.188, 0.344, 5.76], [8.029, 0.079, 7.605], [1.421, 7.861, 8.342], [0.894, 2.812, 11.668], [2.064, 2.247, 7.53], [4.922, 0.519, 8.112], [7.417, 0.624, 10.53], [10.311, 8.581, 6.52], [8.949, 4.845, 6.271], [3.718, 6.763, 8.978], [10.322, 6.664, 12.374], [7.632, 6.67, 14.679], [8.554, 4.388, 9.068], [4.665, 0.801, 9.686], [1.906, 10.106, 6.974], [2.13, 1.106, 6.397], [8.734, 1.728, 12.859], [5.07, 1.144, 6.612], [5.334, 5.141, 7.63], [1.577, 9.467, 13.44], [2.895, 9.974, 12.599], [6.047, 1.436, 10.267], [8.226, 5.106, 10.406], [7.746, 10.481, 5.999], [3.649, 1.097, 5.814], [9.071, 6.394, 5.766], [5.356, 5.01, 10.189], [6.741, 5.864, 12.373], [9.815, 1.931, 7.498], [0.899, 1.515, 5.399], [1.242, 0.102, 14.548], [9.45, 4.824, 7.828], [9.256, 0.728, 8.437], [8.181, 7.773, 7.926], [7.981, 8.925, 5.559], [0.19, 4.312, 11.911], [4.43, 9.939, 10.469], [8.751, 1.072, 5.282], [9.739, 8.159, 12.013], [6.786, 7.143, 9.955], [1.074, 2.828, 9.973], [3.213, 1.152, 18.088], [6.764, 9.336, 23.021], [6.776, 7.654, 19.299], [8.514, 6.752, 21.922], [5.011, 1.5, 21.92], [3.448, 5.735, 19.194], [5.011, 6.749, 21.924], [10.105, 7.776, 18.482], [5.46, 9.195, 16.556], [5.476, 9.37, 18.992], [10.287, 2.044, 18.697], [9.966, 10.585, 18.091], [1.51, 0.131, 23.391], [10.313, 4.035, 18.481], [10.266, 5.343, 21.443], [1.572, 6.375, 19.852], [10.263, 9.338, 23.022], [1.511, 6.75, 21.927], [10.259, 10.592, 21.438], [2.62, 3.991, 18.327], [2.736, 3.042, 15.548], [3.26, 10.587, 21.436], [10.263, 4.086, 23.024], [6.763, 2.613, 21.632], [1.51, 2.936, 23.448], [6.957, 0.136, 17.229], [2.595, 7.3, 15.867], [0.651, 6.111, 17.327], [8.114, 9.196, 19.596], [8.514, 8.187, 23.449], [1.962, 8.086, 14.13], [5.011, 0.128, 23.393], [6.991, 0.336, 19.249], [10.263, 7.869, 21.632], [0.847, 2.019, 16.928], [5.101, 4.574, 18.914], [8.51, 0.129, 23.397], [4.313, 2.807, 18.496], [8.513, 1.501, 21.922], [3.263, 9.336, 23.02], [-0.152, 9.497, 19.616], [1.512, 8.19, 23.451], [1.106, 8.388, 16.704], [1.192, 1.376, 19.854], [6.764, 10.586, 21.436], [3.261, 7.862, 21.635], [5.214, 1.437, 19.739], [4.954, 6.954, 19.868], [1.765, 9.149, 19.522], [5.667, 7.142, 13.81], [10.262, 2.62, 21.629], [1.336, 4.05, 16.637], [4.479, 7.836, 15.263], [6.763, 7.863, 21.633], [8.509, 5.378, 23.394], [3.453, 10.042, 19.161], [8.522, 1.548, 19.776], [8.385, 6.465, 19.804], [5.012, 2.936, 23.446], [3.258, 5.335, 21.44], [10.246, 5.807, 19.296], [9.967, 4.03, 15.539], [6.76, 5.337, 21.438], [3.261, 2.613, 21.633], [5.01, 5.378, 23.396], [3.261, 4.085, 23.024], [8.514, 2.937, 23.45], [1.509, 1.502, 21.918], [6.495, 7.393, 17.372], [5.012, 8.188, 23.447], [6.762, 4.084, 23.022], [1.512, 5.379, 23.403], [6.712, 1.708, 15.7], [7.625, 4.015, 15.602], [5.74, 5.285, 16.692], [5.062, 5.368, 14.532], [8.719, 4.952, 13.707], [2.446, 5.724, 12.397], [8.717, 2.357, 16.888], [8.818, 3.468, 16.09], [6.629, 8.901, 14.691], [2.864, 0.901, 15.928], [5.314, 2.978, 16.842], [3.24, 4.259, 13.799], [9.974, 0.287, 15.914], [4.954, 0.37, 15.498], [3.707, 6.326, 17.334], [8.025, 3.163, 12.762], [10.227, 1.79, 12.162], [2.039, 5.47, 15.251], [3.557, 9.25, 17.224], [0.441, 7.487, 17.428]]}, "run_times": ["melt and quench of 2 cells with the learned potential PET-MAD, 64 runs (164 atoms): 2,567 to 9,556 s each on 4 vCPUs (AMD EPYC, Intel Xeon).", "r²SCAN relaxation in VASP, 128 runs (164 atoms): 756 to 5,720 s each on 16 vCPUs (AMD EPYC, Intel Xeon).", "HSE06 single point in VASP, 4 runs (164 atoms): 1,456 to 2,248 s each on 16 vCPUs (AMD EPYC, Intel Xeon)."]}